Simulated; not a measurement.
{"series": "Na adatoms on Ge(100), with different endings", "what_changes": "the surface's ending", "about": "These values are gathered from the members' own records, and the series may have further members that aren't given here. A pair of members is compared in the methods that have both. The methods disagree on it if two put it in opposite orders, each by more than any stated margin, and it's otherwise too close to tell if one is within that margin. Signs are counted likewise. A percentage is null where the mean size is within the margin. Agreement between methods doesn't show that they're right.", "quantities": [{"quantity": "barrier for hopping, in the easiest direction, in eV", "methods_and_checks": ["Plane-wave PAW in the DFT code. Sites and paths were searched on a learned potential that was corrected to each member's first method, and were converged in every semilocal one, while any hybrid's values are single points. A barrier for hopping is the highest saddle on the lowest route that was found from the adatom's lowest site to a copy of it, less that site's energy. On flat faces, mostly of metals, r²SCAN+rVV10's barriers have a median error of 26% against 87 measurements, which misses our mark of 20%. Only 9 of them weren't on metals."], "members": [{"member": "Ge(100)-(2×1), with one H on each dimer atom", "note": "Its own record lists a doubt. Its lowest site leaves the surface's caps whole. One or two starts with the atom inside the surface's bonds to H gave no converged structure with such a bond open, which doesn't rule out a lower one.", "r²SCAN+rVV10": 0.033, "rev-vdW-DF2": 0.057, "PBEsol": 0.045, "HSE06": 0.023}, {"member": "bare Ge(100), with buckled dimers (p(2×2))", "note": "Its own record lists a doubt.", "r²SCAN+rVV10": 0.044, "rev-vdW-DF2": 0.042, "PBEsol": 0.091, "HSE06": 0.05}], "agreement": {"margin": 0.02, "all methods": {"on_each_member's_sign": {"agree": 2, "disagree": 0}, "on_each_pair's_order": {"agree": 0, "disagree": 0, "too_close_to_tell": 1}}, "rev-vdW-DF2 against r²SCAN+rVV10": {"on_each_member's_sign": {"agree": 2, "disagree": 0}, "on_each_pair's_order": {"agree": 0, "disagree": 0, "too_close_to_tell": 1}, "mean_difference": 0.011, "mean_absolute_difference_as_percent_of_the_mean_size": 33.8, "mean_absolute_difference_in_changes_between_members_as_percent_of_their_mean_size": null}, "PBEsol against r²SCAN+rVV10": {"on_each_member's_sign": {"agree": 2, "disagree": 0}, "on_each_pair's_order": {"agree": 0, "disagree": 0, "too_close_to_tell": 1}, "mean_difference": 0.0295, "mean_absolute_difference_as_percent_of_the_mean_size": 76.6, "mean_absolute_difference_in_changes_between_members_as_percent_of_their_mean_size": null}, "HSE06 against r²SCAN+rVV10": {"on_each_member's_sign": {"agree": 2, "disagree": 0}, "on_each_pair's_order": {"agree": 0, "disagree": 0, "too_close_to_tell": 1}, "mean_difference": -0.002, "mean_absolute_difference_as_percent_of_the_mean_size": 20.8, "mean_absolute_difference_in_changes_between_members_as_percent_of_their_mean_size": null}}}, {"quantity": "barrier for hopping, in any other direction, in eV", "methods_and_checks": ["Plane-wave PAW in the DFT code. Sites and paths were searched on a learned potential that was corrected to each member's first method, and were converged in every semilocal one, while any hybrid's values are single points. A barrier for hopping is the highest saddle on the lowest route that was found from the adatom's lowest site to a copy of it, less that site's energy. On flat faces, mostly of metals, r²SCAN+rVV10's barriers have a median error of 26% against 87 measurements, which misses our mark of 20%. Only 9 of them weren't on metals."], "members": [{"member": "Ge(100)-(2×1), with one H on each dimer atom", "note": "Its own record lists a doubt. Its lowest site leaves the surface's caps whole. One or two starts with the atom inside the surface's bonds to H gave no converged structure with such a bond open, which doesn't rule out a lower one.", "r²SCAN+rVV10": 0.35, "rev-vdW-DF2": 0.325, "PBEsol": 0.318, "HSE06": 0.276}, {"member": "bare Ge(100), with buckled dimers (p(2×2))", "note": "Its own record lists a doubt.", "r²SCAN+rVV10": 0.234, "rev-vdW-DF2": 0.234, "PBEsol": 0.28, "HSE06": 0.202}], "agreement": {"margin": 0.02, "all methods": {"on_each_member's_sign": {"agree": 2, "disagree": 0}, "on_each_pair's_order": {"agree": 1, "disagree": 0}}, "rev-vdW-DF2 against r²SCAN+rVV10": {"on_each_member's_sign": {"agree": 2, "disagree": 0}, "on_each_pair's_order": {"agree": 1, "disagree": 0}, "mean_difference": -0.0125, "mean_absolute_difference_as_percent_of_the_mean_size": 4.3, "mean_absolute_difference_in_changes_between_members_as_percent_of_their_mean_size": 21.6}, "PBEsol against r²SCAN+rVV10": {"on_each_member's_sign": {"agree": 2, "disagree": 0}, "on_each_pair's_order": {"agree": 1, "disagree": 0}, "mean_difference": 0.007, "mean_absolute_difference_as_percent_of_the_mean_size": 13.4, "mean_absolute_difference_in_changes_between_members_as_percent_of_their_mean_size": 67.2}, "HSE06 against r²SCAN+rVV10": {"on_each_member's_sign": {"agree": 2, "disagree": 0}, "on_each_pair's_order": {"agree": 1, "disagree": 0}, "mean_difference": -0.053, "mean_absolute_difference_as_percent_of_the_mean_size": 18.2, "mean_absolute_difference_in_changes_between_members_as_percent_of_their_mean_size": 36.2}}}, {"quantity": "adsorption energy, in eV", "methods_and_checks": ["Plane-wave PAW in the DFT code. Sites and paths were searched on a learned potential that was corrected to each member's first method, and were converged in every semilocal one, while any hybrid's values are single points. An adsorption energy is from the clean slab and the free atom, and is negative where the atom binds. Against 26 measured adsorption energies of metal atoms, nearly all on metals, r²SCAN+rVV10's median error is 26% (0.53 eV; always guessing the measured median gives 15%), and it binds too strongly in 21. That misses our mark of 10%."], "members": [{"member": "Ge(100)-(2×1), with one H on each dimer atom", "note": "Its own record lists a doubt. Its lowest site leaves the surface's caps whole. One or two starts with the atom inside the surface's bonds to H gave no converged structure with such a bond open, which doesn't rule out a lower one.", "r²SCAN+rVV10": -1.095, "rev-vdW-DF2": -1.129, "PBEsol": -1.199, "HSE06+D3(BJ)": -1.024}, {"member": "bare Ge(100), with buckled dimers (p(2×2))", "note": "Its own record lists a doubt.", "r²SCAN+rVV10": -2.13, "rev-vdW-DF2": -1.838, "PBEsol": -2.069, "HSE06+D3(BJ)": -2.013}], "agreement": {"margin": 0.02, "all methods": {"on_each_member's_sign": {"agree": 2, "disagree": 0}, "on_each_pair's_order": {"agree": 1, "disagree": 0}}, "rev-vdW-DF2 against r²SCAN+rVV10": {"on_each_member's_sign": {"agree": 2, "disagree": 0}, "on_each_pair's_order": {"agree": 1, "disagree": 0}, "mean_difference": 0.129, "mean_absolute_difference_as_percent_of_the_mean_size": 10.1, "mean_absolute_difference_in_changes_between_members_as_percent_of_their_mean_size": 31.5}, "PBEsol against r²SCAN+rVV10": {"on_each_member's_sign": {"agree": 2, "disagree": 0}, "on_each_pair's_order": {"agree": 1, "disagree": 0}, "mean_difference": -0.0215, "mean_absolute_difference_as_percent_of_the_mean_size": 5.1, "mean_absolute_difference_in_changes_between_members_as_percent_of_their_mean_size": 15.9}, "HSE06+D3(BJ) against r²SCAN+rVV10": {"on_each_member's_sign": {"agree": 2, "disagree": 0}, "on_each_pair's_order": {"agree": 1, "disagree": 0}, "mean_difference": 0.094, "mean_absolute_difference_as_percent_of_the_mean_size": 5.8, "mean_absolute_difference_in_changes_between_members_as_percent_of_their_mean_size": 4.4}}}]}